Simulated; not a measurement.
{"formula": "AgAu2Zn", "space_group": "Immm", "property": "electric field gradients and quadrupole couplings", "method": {"name": "r²SCAN", "program": "dft", "known_error": "These runs use's own PAW data, which differ from the ground state's."}, "notes": ["The gradients are for atoms at rest. Vzz is the tensor's principal value of largest size. A coupling is the size of eQVzz/h, for the isotope's tabulated quadrupole moment Q (Stone, IAEA, INDC(NDS)-0833, 2021).", "Spin–orbit coupling is left out, which can move the gradients at and beside Au. In our tests it moved some heavy elements' by next to nothing, and Bi's in Bi₂Se₃ by over half."], "caution": "Some of these results are doubtful; see the notes after them.", "values": {"sites": {"Ag": {"Vzz_1e21_V_per_m2": 5.99, "asymmetry": 0.62}, "Au": {"Vzz_1e21_V_per_m2": -7.03, "asymmetry": 0.59, "Vzz_axis": "along b", "isotope": "197Au", "quadrupole_coupling_size_MHz": 93.0, "highest_NQR_line_MHz": 49.2}, "Zn": {"Vzz_1e21_V_per_m2": 3.96, "asymmetry": 0.24, "isotope": "67Zn", "quadrupole_coupling_size_MHz": 11.7, "highest_NQR_line_MHz": 3.46}}}, "structure": {"cell": {"a": 3.679, "b": 4.312, "c": 8.391}, "sites": [["Ag", "2a", 0, 0, 0], ["Au", "4j", 0.5, 0, 0.2706], ["Zn", "2c", 0.5, 0.5, 0]], "relaxed_in": "r²SCAN", "starting_structure": "a calculated one from the Alexandria database"}, "ground_state": {"method": "r²SCAN", "program": "dft", "energy_above_hull_meV_per_atom": 37, "magnetic_order": "none"}, "notes_on_the_results": {"notes": ["By Löwdin's projections in the DFT code, Au's d orbitals hold 9.78 electrons, and dxy + dx²−y² − (dxz + dyz)/2 − dz² is 0.00, with z along the axis of Vzz. These counts move charge from anions to cations, so they compare only between sites with like neighbours, and to about 0.03 electron. A positive imbalance makes Vzz more positive, but uneven p orbitals, which aren't counted, often outweigh it.", "The gradient at Au is less sure than the known error says. Those of linear gold(I) were 11 to 38% too small, and those of square-planar gold(III) up to 1.9 mm/s off, most of all where the measured one is near zero.", "At Ag and Zn, a coarser mesh of k-points may change the gradient by up to a quarter, or by 0.04 × 10²¹ V/m² where it is small.", "The remaining notes are on the crystal's structure and ground state.", "The crystal's relaxation began in space group C2/m with 4 atoms in the primitive cell, and ended within 0.03 Å of the higher symmetry of space group Immm.", "The crystal lies 37 meV per atom above another structure of this formula, one built by analogy with a form of CuAgAu₂, in space group P4/mmm."]}, "run_times": {"this_property": ["r²SCAN single point with electric field gradients (4 atoms, 16,000 k-points): 40 s on 16 vCPUs (Intel Xeon).", "r²SCAN single point with electric field gradients on a coarser k-mesh as a check (4 atoms, 6,000 k-points): 90 s on 4 vCPUs (Intel Xeon).", "r²SCAN single point (4 atoms, 3,072 k-points): 55 s on 4 vCPUs (Intel Xeon).", "Together these used 20 vCPU-minutes."]}}